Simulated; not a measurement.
{"formula": "NaBS2", "space_group": "R-3c", "property": "electric field gradients and quadrupole couplings", "method": {"name": "r²SCAN", "program": "dft", "known_error": "In our tests on 74 crystals, 83 quadrupole couplings of various elements lay typically 10% from the measured ones, and within 25% four times in five, though small ones can be far off."}, "notes": ["The gradients are for atoms at rest. Vzz is the tensor's principal value of largest size. A coupling is the size of eQVzz/h, for the isotope's tabulated quadrupole moment Q (Stone, IAEA, INDC(NDS)-0833, 2021). A site's number counts its element's sites in the structure's order.", "The remaining notes are on the crystal's structure and ground state.", "The gap in r²SCAN is typically 20 to 30% too narrow, by our tests."], "caution": "Some of these results are doubtful; see the notes after them.", "values": {"sites": {"Na": {"Vzz_1e21_V_per_m2": 0.29, "asymmetry": 0.03, "isotope": "23Na", "quadrupole_coupling_size_MHz": 0.726, "highest_NQR_line_MHz": 0.363}, "B": {"Vzz_1e21_V_per_m2": 2.37, "asymmetry": 0.41, "Vzz_axis": "along c", "isotope": "11B", "quadrupole_coupling_size_MHz": 2.33, "highest_NQR_line_MHz": 1.2}, "S1": {"Vzz_1e21_V_per_m2": -8.42, "asymmetry": 0.94, "isotope": "33S", "quadrupole_coupling_size_MHz": 14.1, "highest_NQR_line_MHz": 8.04}, "S2": {"Vzz_1e21_V_per_m2": 9.7, "asymmetry": 0.47, "isotope": "33S", "quadrupole_coupling_size_MHz": 16.3, "highest_NQR_line_MHz": 8.43}}}, "structure": {"cell": {"a": 15.09, "c": 7.475}, "sites": [["Na", "18e", 0.4624, 0, 0.25], ["B", "18e", 0.1182, 0, 0.25], ["S", "18e", 0.2354, 0, 0.25], ["S", "18e", 0.8764, 0, 0.25]], "relaxed_in": "r²SCAN", "starting_structure": "a measured one from the Crystallography Open Database"}, "ground_state": {"method": "r²SCAN", "program": "dft", "energy_above_hull_meV_per_atom": 3, "magnetic_order": "none"}, "notes_on_the_results": {"notes": ["By Löwdin's projections, B's p orbital along the axis of Vzz holds 0.64 electrons, and the two across it 0.84 each on average. These counts move charge from anions to cations, so they compare only between sites with like neighbours, and to about 0.03 electron. In our tests an imbalance of under 0.2 electron followed the gradient poorly.", "Where the asymmetry is near 1, Vzz's sign and axis say little."]}, "run_times": {"this_property": ["r²SCAN single point with electric field gradients (24 atoms, 80 k-points): 13 s on 4 vCPUs (AMD EPYC).", "r²SCAN single point (24 atoms, 80 k-points): 21 s on 4 vCPUs (AMD EPYC).", "Together these used 2.3 vCPU-minutes."]}}